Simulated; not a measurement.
{"formula": "NiSnSe", "space_group": "Pca2_1", "property": "electric field gradients and quadrupole couplings", "method": {"name": "r²SCAN", "program": "our DFT code", "known_error": "In our tests on 74 crystals, 83 quadrupole couplings of various elements lay typically 10% from the measured ones, and within 25% four times in five, though small ones can be far off."}, "notes": ["The gradients are for atoms at rest. Vzz is the tensor's principal value of largest size. A coupling is the size of eQVzz/h, for the isotope's tabulated quadrupole moment Q (Stone, IAEA, INDC(NDS)-0833, 2021).", "Spin–orbit coupling is left out, which can move the gradients at and beside Sn. In our tests it moved some heavy elements' by next to nothing, and Bi's in Bi₂Se₃ by over half.", "The gradient at Ni is less sure than the known error says. In our repeats of gradients over 0.3 × 10²¹ V/m² that passed our other checks, our DFT code's and VASP's sizes differed by over a quarter at 17 of 48 sites of Ni and 12 of 44 of Ir, against 4% of all others."], "caution": "Some of these results are doubtful; see the notes after them.", "values": {"sites": {"Ni": {"Vzz_1e21_V_per_m2": -2.05, "asymmetry": 0.37, "Vzz_axis": "at 47° to its shortest bond (to Se)", "isotope": "61Ni", "quadrupole_coupling_size_MHz": 8.04, "highest_NQR_line_MHz": 4.11}, "Sn": {"Vzz_1e21_V_per_m2": 16.5, "asymmetry": 0.33}, "Se": {"Vzz_1e21_V_per_m2": 2.35, "asymmetry": 0.29}}}, "structure": {"cell": {"a": 6.073, "b": 6.055, "c": 6.054}, "sites": [["Ni", "4a", 0.011, 0.2317, 0], ["Sn", "4a", 0.1284, 0.6255, 0.1242], ["Se", "4a", 0.1285, 0.1235, 0.3671]], "relaxed_in": "r²SCAN", "starting_structure": "a calculated one from the Alexandria database"}, "ground_state": {"method": "r²SCAN", "program": "our DFT code", "energy_above_hull_meV_per_atom": 15, "magnetic_order": "none"}, "notes_on_the_results": {"notes": ["By Löwdin's projections, Ni's d orbitals hold 8.84 electrons, and dxy + dx²−y² − (dxz + dyz)/2 − dz² is −0.08, with z along the axis of Vzz. These counts move charge from anions to cations, so they compare only between sites with like neighbours, and to about 0.03 electron. A positive imbalance makes Vzz more positive, but uneven p orbitals, which aren't counted, often outweigh it.", "At Sn and Se, a coarser mesh of k-points may change the gradient by up to a quarter, or by 0.04 × 10²¹ V/m² where it is small.", "The remaining notes are on the crystal's structure and ground state.", "The crystal lies 15 meV per atom above another structure of this formula, one built by analogy in space group Pbca."]}, "run_times": {"this_property": ["Our DFT code, r²SCAN single point with electric field gradients (12 atoms, 896 k-points): 70 s on 16 vCPUs (Intel Xeon).", "Our DFT code, r²SCAN single point with electric field gradients (12 atoms, 392 k-points): 2.1 min on 4 vCPUs (Intel Xeon).", "Our DFT code, r²SCAN single point (12 atoms, 392 k-points): 2.5 min on 4 vCPUs (Intel Xeon).", "Together these used 37 vCPU-minutes."]}}